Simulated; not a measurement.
{"formula": "Fe4Ni7Ir", "space_group": "P-1", "property": "electric field gradients and quadrupole couplings", "method": {"name": "r²SCAN", "program": "our DFT code", "known_error": "These runs use our DFT code's usual PAW data, as the ground state did."}, "notes": ["The gradients are for atoms at rest. Vzz is the tensor's principal value of largest size. A coupling is the size of eQVzz/h, for the isotope's tabulated quadrupole moment Q (Stone, IAEA, INDC(NDS)-0833, 2021). A site's number counts its element's sites in the structure's order.", "Spin–orbit coupling is left out, which can move the gradients at and beside Ir. In our tests it moved some heavy elements' by next to nothing, and Bi's in Bi₂Se₃ by over half.", "The gradients are those of the magnetic state, whose order, uneven filling of the orbitals or slight distortion can give a site a gradient or an asymmetry that the structure's symmetry forbids. Where it makes a site's atoms differ, the largest is given. An NQR line leaves out the hyperfine field of that order, which would split it.", "The remaining notes are on the crystal's structure and ground state.", "r²SCAN puts the magnetic metals Cr, Fe and Co too low in energy beside many of their compounds, so one that has been made can seem unstable, most of all where that element is among its competing phases.", "r²SCAN can give a metal moments that are too large, or that the real one lacks, and can choose the wrong order."], "caution": "Some of these results are doubtful; see the notes after them.", "values": {"sites": {"Fe1": {"Vzz_1e21_V_per_m2": 1.77, "asymmetry": 0.99}, "Fe2": {"Vzz_1e21_V_per_m2": 1.39, "asymmetry": 0.65}, "Ni1": {"Vzz_1e21_V_per_m2": 2.06, "asymmetry": 0.67, "isotope": "61Ni", "quadrupole_coupling_size_MHz": 8.08, "highest_NQR_line_MHz": 4.33}, "Ni2": {"Vzz_1e21_V_per_m2": 1.5, "asymmetry": 0.36, "isotope": "61Ni", "quadrupole_coupling_size_MHz": 5.88, "highest_NQR_line_MHz": 3.0}, "Ni3": {"Vzz_1e21_V_per_m2": 1.66, "asymmetry": 0.58, "isotope": "61Ni", "quadrupole_coupling_size_MHz": 6.5, "highest_NQR_line_MHz": 3.42}, "Ni4": {"Vzz_1e21_V_per_m2": 2.05, "asymmetry": 0.33, "isotope": "61Ni", "quadrupole_coupling_size_MHz": 8.05, "highest_NQR_line_MHz": 4.1}, "Ir": {"Vzz_1e21_V_per_m2": -3.88, "asymmetry": 0.23, "Vzz_axis": "at 78° to its shortest bond (to Ni)", "isotope": "191Ir", "quadrupole_coupling_size_MHz": 76.6, "highest_NQR_line_MHz": 38.6}}}, "structure": {"cell": {"a": 4.385, "b": 5.051, "c": 6.669, "alpha": 112.35, "beta": 90.57, "gamma": 90.2}, "sites": [["Fe", "2i", 0.1675, 0.5936, 0.6669], ["Fe", "2i", 0.3452, 0.6865, 0.3359], ["Ni", "1a", 0, 0, 0], ["Ni", "2i", 0.1647, 0.0805, 0.6625], ["Ni", "2i", 0.3339, 0.1754, 0.3351], ["Ni", "2i", 0.4941, 0.2445, 0.0025], ["Ir", "1c", 0, 0.5, 0]], "relaxed_in": "r²SCAN", "starting_structure": "a calculated one from the Alexandria database"}, "ground_state": {"method": "r²SCAN", "program": "our DFT code", "energy_above_hull_meV_per_atom": 80, "magnetic_order": "ferromagnetic"}, "notes_on_the_results": {"notes": ["By Löwdin's projections in our DFT code, Ir's d orbitals hold 8.17 electrons, and dxy + dx²−y² − (dxz + dyz)/2 − dz² is −0.07, with z along the axis of Vzz. These counts move charge from anions to cations, so they compare only between sites with like neighbours, and to about 0.03 electron. A positive imbalance makes Vzz more positive, but uneven p orbitals, which aren't counted, often outweigh it.", "The gradient at Ir is less sure than the known error says.", "The gradient at Ni1, Ni2, Ni3 and Ni4 is less sure than the known error says. In our repeats of gradients over 0.3 × 10²¹ V/m² that passed our other checks, our DFT code's and VASP's sizes differed by over a quarter at 17 of 48 sites of Ni, against 4% of the sites of most other elements.", "At Fe1, Fe2, Ni1, Ni2, Ni3 and Ni4, a coarser mesh of k-points may change the gradient by up to a quarter, or by 0.04 × 10²¹ V/m² where it is small.", "Where the asymmetry is near 1, Vzz's sign and axis say little."]}, "run_times": {"this_property": ["Our DFT code, r²SCAN single point with electric field gradients (12 atoms, 1,400 k-points, spin-polarised): 4.5 min on 16 vCPUs (Intel Xeon).", "Our DFT code, r²SCAN single point with electric field gradients on a coarser k-mesh as a check (12 atoms, 672 k-points, spin-polarised): 3.4 min on 16 vCPUs (Intel Xeon).", "Our DFT code, r²SCAN single point (12 atoms, 672 k-points, spin-polarised): 3.4 min on 16 vCPUs (AMD EPYC).", "Together these used 3.0 vCPU-hours."]}}